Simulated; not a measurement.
{"formula": "InSn3I8", "space_group": "R-3m", "property": "relaxed structure and formation energy", "method": {"name": "r²SCAN+rVV10", "program": "our DFT code", "known_error": "On layered crystals in our tests, it missed measured formation enthalpies by 0.08 eV per atom and volumes by 1.9% on average. Its competing phases and elements may have used any of our builds. Put on one zero, their energies agreed within 0.13 meV per atom in nine of ten, but about one magnetic run in fifty ended in another state."}, "notes": ["A learned potential took the relaxation's first steps, and DFT finished it. No distortion of lower symmetry was looked for, except any that an order of spins or orbitals brings, so the crystal may be unstable against one.", "The values with spin–orbit coupling rest on a further run, with no atom moved and the spins started along c. All the others leave it out. In our tests on six compounds, our DFT code and VASP differed by 0.01 eV per atom on average in the coupling's effect on the formation energy.", "The hull is built from a list of measured and predicted phases of these elements, in the same method. Most of those were relaxed by a learned potential and then loosely by DFT, which in a few left the potential's cell as it was.", "The states at the Fermi level are averaged over about 0.1 eV.", "A label such as I1 counts that element's sites, in the structure's order.", "The formation energy is relative to fcc In, grey Sn and solid I₂.", "Our list of phases has no other structure of this formula, so none was compared.", "Without a U, r²SCAN+rVV10 can turn an insulating oxide or halide with moments into a metal.", "r²SCAN+rVV10 can give a metal moments that are too large, or that the real one lacks, and can choose the wrong order."], "structure": {"cell": {"a": 8.89, "c": 21.111}, "sites": [["In", "3a", 0, 0, 0], ["Sn", "9e", 0.5, 0, 0], ["I", "6c", 0, 0, 0.2449], ["I", "18h", 0.1644, 0.8356, 0.088]], "relaxed_in": "r²SCAN+rVV10", "before_relaxation": {"source": "a calculated one from the Alexandria database", "space_group": "C2/m", "cell": {"a": 15.768, "b": 9.111, "c": 9.202, "beta": 125.43}, "sites": [["In", "2a", 0, 0, 0], ["Sn", "2b", 0, 0.5, 0], ["Sn", "4e", 0.25, 0.25, 0], ["I", "4i", 0.2483, 0, 0.2451], ["I", "4i", 0.2497, 0, 0.7528], ["I", "8j", 0.0003, 0.2477, 0.2449]]}}, "values": {"formation_energy_eV_per_atom": -0.505, "energy_above_hull_meV_per_atom": 34, "cohesive_energy_eV_per_atom": 2.56, "band_gap_eV": 0.0, "states_at_fermi_level_per_eV_per_atom": 0.11, "unenhanced_sommerfeld_coefficient_mJ_per_K2_per_mol_of_atoms": 0.26, "density_g_per_cm3": 5.12, "volume_Å3_per_atom": 40.14, "magnetic_order": "antiferromagnetic", "kind_of_order_is_decided_in_this_method": true, "net_moment_μB_per_formula_unit": 0.0, "formation_energy_with_spin_orbit_eV_per_atom": -0.487, "band_gap_with_spin_orbit_eV": 0.0, "states_at_fermi_level_with_spin_orbit_per_eV_per_atom": 0.12, "dimensions_of_bonding": 2, "is_polar": false, "nearest_neighbours_Å": {"In–I": 3.14, "Sn–I": 3.17}, "neighbours": {"In": "6 I at 3.14 Å [InI₆ octahedron]", "Sn": "6 I (2 at 3.17 and 4 at 3.18 Å) [SnI₆ octahedron]", "I1": "3 Sn at 3.17 Å", "I2": "1 In at 3.14 Å and 2 Sn at 3.18 Å"}, "lowest_mixture_of_other_formulas": [{"formula": "SnI2", "space_group": "P3m1", "share_of_atoms": 0.75, "formation_energy_eV_per_atom": -0.523, "structure_is_by_analogy": true}, {"formula": "In2I3", "space_group": "P2_12_12_1", "share_of_atoms": 0.139, "formation_energy_eV_per_atom": -0.566, "structure_is_by_analogy": true}, {"formula": "InI3", "space_group": "C2/m", "share_of_atoms": 0.111, "formation_energy_eV_per_atom": -0.614, "structure_is_by_analogy": true}], "energy_above_that_mixture_meV_per_atom": 34}, "notes_on_the_results": {"notes": ["The crystal's relaxation began in space group C2/m with 12 atoms in the primitive cell, and ended within 0.03 Å of the higher symmetry of space group R-3m.", "Through its 6 I, In shares edges with 6 Sn. Through its 6 I, Sn shares edges with 2 In and 4 Sn.", "The strongest bonds, judged by their lengths, form layers, and the shortest contact between those is I–I at 4.17 Å.", "Its Fermi level lies about 0.3 eV below a gap of about 1.2 eV, with 2 holes between them for every 24 atoms."]}, "run_times": {"relaxation_and_ground_state": ["The learned potential PET-MAD, first guess at the structure, which DFT may not use (12 atoms): 14 s on 4 vCPUs (AMD EPYC).", "Our DFT code, r²SCAN+rVV10 single point, 2 runs (12 atoms): 23 s (48 k-points, light settings) and 37 s (24 k-points, spin-polarised) on 4 vCPUs (Intel Xeon).", "Our DFT code, r²SCAN+rVV10 single point, 8 runs (spin-polarised, light settings): from 9 s (12 atoms, 48 k-points) to 29 s (24 atoms, 24 k-points) on 16 vCPUs, summing to 2.2 min.", "Our DFT code, r²SCAN+rVV10 relaxation, 10 runs: from 21 s (12 atoms, 96 k-points, 6 steps) to 2.3 min (24 atoms, 48 k-points, spin-polarised, 5 steps) on 16 vCPUs, summing to 10 min.", "Our DFT code, r²SCAN+rVV10 single point with band energies (24 atoms, 108 k-points, bands at 75 k-points, spin-polarised): 2.3 min on 16 vCPUs (Intel Xeon).", "Our DFT code, r²SCAN+rVV10 single point with density of states (24 atoms, 24 k-points, 192-point k-mesh for the density of states, spin-polarised): 2.0 min on 16 vCPUs (Intel Xeon).", "Our DFT code, r²SCAN+rVV10+SOC single point with density of states (24 atoms, 24 k-points, 192-point k-mesh for the density of states): 6.4 min on 16 vCPUs (Intel Xeon).", "Together these used 6.3 vCPU-hours."]}}